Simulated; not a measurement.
{"formula": "BaAl2", "space_group": "C2/m", "property": "plasma frequency and Fermi velocity", "method": {"name": "r²SCAN", "program": "The DFT code and BoltzTraP2 26.3.1", "known_error": "In our tests on 28 metals, its plasma frequencies missed the measured ones by 13% in the median and were mostly too high, most of all in the magnets Fe and FeSn, at 1.7 and 2.6 times the measured."}, "notes": ["BoltzTraP2 interpolated the bands from 913 irreducible k-points. The sums over the Fermi surface are at 300 K, without spin–orbit coupling. The plasma frequency is Drude's, unscreened. All electrons are taken to have one mean free path λ, which isn't calculated. Correlations that make electrons heavier are left out."], "structure": {"cell": {"a": 12.157, "b": 4.435, "c": 8.072, "beta": 126.55}, "sites": [["Ba", "4i", 0.0659, 0, 0.3439], ["Al", "4i", 0.2805, 0, 0.1598], ["Al", "4i", 0.3669, 0, 0.9235]], "relaxed_in": "r²SCAN", "starting_structure": "a calculated one from the Alexandria database"}, "values": {"plasma_frequency_eV": 3.17, "rms_fermi_velocity_1e5_m_per_s": 4.9, "resistivity_times_mean_free_path_1e-16_ohm_m2": 25.3, "lowest_plasma_frequency_eV": 2.36, "highest_plasma_frequency_eV": 3.93, "resistivity_times_mean_free_path_along_best_axis_1e-16_ohm_m2": 17.8, "resistivity_times_mean_free_path_along_worst_axis_1e-16_ohm_m2": 42.2}, "ground_state": {"method": "r²SCAN", "program": "dft", "energy_above_hull_meV_per_atom": 8, "magnetic_order": "none"}, "notes_on_the_results": {"notes": ["The plasma frequency is 3.93 eV along b, 3.02 at 10° from a and 2.36 at 10° from the normal to the ab plane, with a root mean square of 3.17. On their own k-mesh, these sums have 0.47 states per eV and atom at the Fermi level.", "The resistivity times λ is 17.8 × 10⁻¹⁶ Ω m² along b, 25.9 at 4° from a and 42.2 at 4° from the normal to the ab plane, with a harmonic mean of 25.3."]}, "run_times": {"this_property": ["r²SCAN single point with band energies, 5 runs (6 atoms, 288 k-points): from 7 s (bands at 128 k-points) to 13 s (bands at 913 k-points) on 16 vCPUs (Intel Xeon), summing to 53 s.", "BoltzTraP2, band interpolation and Boltzmann transport, 3 runs (6 atoms, 4 bands): from 3 s (128 irreducible k-points) to 5 s (913 irreducible k-points) on 4 vCPUs (Intel Xeon), summing to 11 s.", "Together these used 15 vCPU-minutes."]}}